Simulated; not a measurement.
{"formula": "Mg6AuIn2", "space_group": "P-62m", "property": "Bader charges", "method": {"name": "r²SCAN, with Bader's analysis of the density", "program": "our DFT code", "known_error": "In our tests on over 100 crystals, our DFT code's and VASP's mean charges of an element differed by 0.01 e in the median, and by about 0.3 e at most, in perchlorates, where our DFT code's match a calculation with all the electrons."}, "notes": ["A Bader charge is not an oxidation state: in a salt it's usually smaller, and in an alloy it also counts how the atoms share the space.", "Our own script averages the atoms' charges, and gives any maximum of the density on a bond between two like atoms of a non-metal or metalloid to those atoms.", "Electrons between the atoms, as in an electride, count as an atom's unless the density has a maximum there.", "The values leave out spin–orbit coupling."], "structure": {"cell": {"a": 8.06, "c": 3.438}, "sites": [["Mg", "3f", 0.3663, 0, 0], ["Mg", "3g", 0.7362, 0, 0.5], ["Au", "1a", 0, 0, 0], ["In", "2d", "1/3", "2/3", 0.5]], "relaxed_in": "r²SCAN", "starting_structure": "a calculated one from the Alexandria database"}, "values": {"mean_charges_e": {"Mg": 1.45, "Au": -3.62, "In": -2.53}, "mean_basin_volumes_Å3": {"Mg": 8.0, "Au": 48.2, "In": 48.6}}, "ground_state": {"method": "r²SCAN", "program": "our DFT code", "energy_above_hull_meV_per_atom": 0, "magnetic_order": "none"}, "run_times": {"this_property": ["Our DFT code, r²SCAN single point with Bader charges (9 atoms, 504 k-points): 27 s on 4 vCPUs (AMD EPYC)."]}}